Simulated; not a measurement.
{"formula": "Pd12Cu6Ge", "space_group": "R-3", "property": "electric field gradients and quadrupole couplings", "method": {"name": "r²SCAN", "program": "our DFT code", "known_error": "In our tests on 74 crystals, 83 quadrupole couplings of various elements lay typically 10% from the measured ones, and within 25% four times in five, though small ones can be far off."}, "notes": ["The gradients are for atoms at rest. Vzz is the tensor's principal value of largest size. A coupling is the size of eQVzz/h, for the isotope's tabulated quadrupole moment Q (Stone, IAEA, INDC(NDS)-0833, 2021). A site's number counts its element's sites in the structure's order."], "caution": "Some of these results are doubtful; see the notes after them.", "structure": {"cell": {"a": 11.736, "c": 6.639}, "sites": [["Pd", "18f", 0.015, 0.1416, 0.666], ["Pd", "18f", 0.0683, 0.5606, 0.6708], ["Cu", "18f", 0.0347, 0.2813, 0.3324], ["Ge", "3a", 0, 0, 0]], "relaxed_in": "r²SCAN", "starting_structure": "a calculated one from the Alexandria database"}, "values": {"sites": {"Pd1": {"Vzz_1e21_V_per_m2": -3.2, "asymmetry": 0.69, "isotope": "105Pd", "quadrupole_coupling_size_MHz": 51.0, "highest_NQR_line_MHz": 14.2}, "Pd2": {"Vzz_1e21_V_per_m2": 2.53, "asymmetry": 0.91, "isotope": "105Pd", "quadrupole_coupling_size_MHz": 40.3, "highest_NQR_line_MHz": 10.8}, "Cu": {"Vzz_1e21_V_per_m2": -0.67, "asymmetry": 0.88, "Vzz_axis": "at 51° to its shortest bond (to Pd)", "isotope": "63Cu", "quadrupole_coupling_size_MHz": 3.56, "highest_NQR_line_MHz": 2.0}, "Ge": {"Vzz_1e21_V_per_m2": 0.85, "asymmetry": 0.0, "isotope": "73Ge", "quadrupole_coupling_size_MHz": 4.01, "highest_NQR_line_MHz": 0.668}}}, "ground_state": {"method": "r²SCAN", "program": "our DFT code", "energy_above_hull_meV_per_atom": 44, "magnetic_order": "none"}, "notes_on_the_results": {"notes": ["By Löwdin's projections, Cu's d orbitals hold 9.78 electrons, and dxy + dx²−y² − (dxz + dyz)/2 − dz² is −0.01, with z along the axis of Vzz. These counts move charge from anions to cations, so they compare only between sites with like neighbours, and to about 0.03 electron. A positive imbalance makes Vzz more positive, but uneven p orbitals, which aren't counted, often outweigh it.", "The gradient at Pd1 and Pd2 is what is left of large parts that cancel. In our repeats of gradients over 0.3 × 10²¹ V/m² that passed our other checks, our DFT code's and VASP's sizes differed by over a quarter at 3 of 36 sites of Pd and 12 of 55 of Pt.", "At Pd1, Pd2 and Ge, a coarser mesh of k-points may change the gradient by up to a quarter, or by 0.04 × 10²¹ V/m² where it is small.", "Where the asymmetry is near 1, Vzz's sign and axis say little."]}, "run_times": {"this_property": ["Our DFT code, r²SCAN single point with electric field gradients, 2 runs (19 atoms): 24 s (392 k-points) and 58 s (864 k-points) on 16 vCPUs (Intel Xeon).", "Our DFT code, r²SCAN single point (19 atoms, 392 k-points): 28 s on 16 vCPUs (AMD EPYC).", "Together these used 29 vCPU-minutes."]}}